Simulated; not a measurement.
{"material": "amorphous SiO₂/largely crystalline HfO₂ with an oxide layer of 50% Yb and 50% Zr, at 3.6×10¹⁴ cations/cm²", "family": "thinner and thicker dipole layers between amorphous silica and largely crystalline hafnia", "design": {"dopant": "Zr", "codopant": "Yb", "share": 50, "cations": 4}, "added_cations_1e14_per_cm2": {"Yb": 1.81, "Zr": 1.81}, "method": "Learned potentials made this structure. NEP89 quenched the two films, and PET-MAD relaxed them, and then, with every mass set to 25 u, melted the middle of the stack at 5000 K, held it at 3200 K for 4.5 ps, cooled it to 1400 K in 9 ps and then to 100 K, and relaxed it. r²SCAN in VASP at 420 eV (PAW, Γ point, dipole correction) then relaxed it for up to 12 steps, towards 0.12 eV/Å. Atoms tagged 0 stayed where the potentials put them, and those tagged 2 moved as one body. A threshold shift is the vacuum step of a blank, which is the same stack with a layer of HfO₂, less this stack's. The learned potential is poor for open 4f shells, so it melted Lu in place of Yb, and only the DFT relaxation tells the two apart. There Yb is trivalent, with its 4f electrons held in the core, so their levels are left out of the gap. Our DFT code has no PAW file of Eu, Gd or Yb with 4f in the core, so VASP calculated these cells. The undoped ones are our DFT code's. The blank's layer has as many cations as this one. What HSE06 adds to the blank is taken from a blank with eight. No cell was tested for whether bonds still join the silica to the hafnia.", "check_against_measurements": "At this dose the method failed its check. With La, Al and Y, mean shifts from the blank were 0.165 V off, where predicting no shift gives 0.166, though the three came out in the measured order. From the stack with no layer, which wasn't the check's zero, they were 0.05 V off. The measured values were interpolated or scaled from other doses, and the other elements and quantities are unchecked at this one. No measured shift was compared for Yb. No measured shift was compared for Zr.", "limits": "There is no silicon channel, gate metal or fixed charge, and the layer was put at the interface by hand. The potentials have no explicit long-range electrostatics. PET-MAD's energies favour large dipoles more than r²SCAN's do, so it probably exaggerates differences between layers. The slab's free faces can set its gap. The melt's height is fixed by an assumed volume for each oxide, which the added thickness mostly repeats.", "note": "This is one small glass. Its step scatters from glass to glass by 0.6 to 1.2 V, depending on the layer, so only the mean of many is a prediction. A state's shares are of its weight inside VASP's PAW spheres, and another division would give other shares.", "zero_of_the_shifts": "The blank only adds HfO₂ to HfO₂, which should shift nothing, yet its vacuum step lies 0.21 ± 0.05 V from that of the stack with no layer, for an unknown cause. So the zero of these shifts is unsure by about that much, and those from the blank were mostly more negative than the measured ones. This layer's mean shift is negative from the blank and positive from the stack with no layer, so the calculation doesn't show which way it moves a threshold.", "threshold_shift_of_all_cells_V": {"mean": -0.121, "standard_error": 0.069, "cells": 128, "mean_from_the_stack_with_no_layer": 0.092}, "r2SCAN": {"vacuum_step_hafnia_less_silica_eV": -1.401, "slab_gap_eV": 4.389, "highest_filled_state_shares": {"O": 0.96, "Si": 0.01, "Hf": 0.01, "Yb": 0.02, "Zr": 0.01}, "lowest_empty_state_shares": {"O": 0.16, "Si": 0.02, "Hf": 0.33, "Yb": 0.04, "Zr": 0.44}, "threshold_shift_V": 0.724, "largest_force_left_eV_per_angstrom": 0.078, "dopants": {"Yb": {"effective_coordination_number": 5.53, "oxygen_bond_angstrom": 2.204, "share_of_its_oxygens_on_Si": 0.3, "share_of_its_oxygens_on_Hf": 0.7}, "Zr": {"effective_coordination_number": 3.74, "oxygen_bond_angstrom": 1.984, "share_of_its_oxygens_on_Si": 0.62, "share_of_its_oxygens_on_Hf": 0.25}}, "Si_O_Si_bridges": 43, "oxygens_on_one_Si": 10, "O_O_bonds": 0}, "structure_from_the_learned_potentials": {"cell_angstrom": [10.5, 10.5, 28.0], "elements": "O Si O Si O O O O O O Si O Si O O O O Si O Si O O O Si O O Si O O O O Si Si Si O O Si O Si O O O O O O O Si Si Si O Si O Si Si O Si O O O O Si O Si Si O O O O O O Si O O Hf O O O O O O O Hf O O Hf O O Hf Hf Hf Hf O O O O O Hf O O O O O Hf O Hf Hf Hf O Hf O Hf Hf O O O Hf O Hf Hf O O O O Hf O O O O O O Hf O O Hf O O Hf O O Hf Hf O O O O O Yb O Zr O O Zr O Yb O", "tags": "10001100010110110101101110011001111100011100111000100111100001000000010011211212221112221112221121211221212112211211211221221222211222112112221111111111111", "positions_angstrom": [[1.513, 3.922, 9.585], [8.499, 0.38, 6.556], [6.005, 5.307, 8.148], [9.253, 5.872, 7.091], [6.698, 3.62, 10.242], [8.512, 5.257, 12.655], [2.183, 1.842, 8.337], [8.112, 10.235, 7.999], [0.698, 2.908, 6.416], [6.321, 9.103, 9.703], [9.8, 2.844, 7.264], [9.368, 5.458, 10.323], [1.035, 2.343, 9.385], [5.594, 0.103, 7.53], [2.707, 3.456, 11.854], [8.946, 2.974, 10.903], [1.512, 9.627, 8.005], [6.948, 8.393, 11.066], [10.091, 1.973, 8.6], [9.472, 7.021, 9.922], [4.242, 4.179, 9.732], [7.318, 10.379, 5.544], [6.959, 1.159, 9.685], [2.825, 4.383, 10.496], [7.311, 1.654, 12.179], [7.854, 5.862, 6.259], [1.434, 7.113, 6.242], [10.442, 7.003, 14.104], [2.802, 8.332, 9.983], [1.994, 0.681, 5.976], [9.397, 4.352, 7.63], [0.696, 8.37, 13.623], [1.275, 2.745, 12.233], [6.266, 3.727, 14.47], [10.241, 9.485, 12.995], [6.66, 9.365, 12.329], [5.011, 2.874, 6.341], [5.503, 6.865, 6.041], [4.252, 7.87, 6.049], [6.459, 6.833, 11.487], [1.872, 7.926, 12.543], [0.966, 1.793, 10.901], [9.069, 6.907, 8.355], [4.816, 9.271, 5.333], [0.451, 7.458, 10.347], [2.591, 5.924, 10.935], [6.942, 5.88, 12.717], [2.5, 8.381, 8.397], [2.096, 2.129, 6.732], [8.59, 2.023, 6.534], [1.926, 7.397, 11.011], [5.71, 4.23, 5.76], [5.738, 3.947, 9.024], [9.38, 4.406, 11.505], [6.888, 6.779, 14.07], [7.484, 2.275, 10.72], [0.217, 4.077, 12.354], [1.685, 7.072, 7.861], [0.053, 6.23, 6.123], [9.991, 10.393, 6.25], [1.025, 9.971, 6.475], [6.146, 4.492, 12.988], [6.66, 10.376, 8.712], [6.28, 5.552, 6.547], [3.852, 8.416, 7.516], [5.303, 1.534, 5.459], [3.381, 3.003, 6.307], [5.571, 2.79, 7.886], [1.128, 8.597, 5.647], [8.245, 0.102, 14.822], [5.718, 0.02, 5.907], [2.946, 6.941, 5.556], [1.114, 0.006, 18.948], [5.617, 6.679, 15.563], [6.413, 9.164, 20.847], [9.908, 8.256, 16.959], [4.24, 8.052, 15.668], [6.41, 3.917, 20.849], [6.378, 2.944, 17.092], [8.163, 3.591, 22.659], [8.163, 8.842, 22.66], [4.661, 5.031, 21.142], [8.144, 2.61, 18.821], [10.177, 0.386, 16.782], [9.928, 1.542, 18.528], [9.912, 9.165, 20.844], [1.169, 1.148, 22.607], [8.161, 10.28, 21.134], [1.322, 3.977, 17.183], [2.925, 1.344, 18.521], [8.088, 4.056, 17.347], [9.915, 1.19, 20.653], [4.663, 1.148, 22.606], [2.909, 3.918, 20.849], [6.549, 8.054, 16.803], [9.399, 5.685, 16.729], [4.663, 10.279, 21.135], [4.6, 7.784, 18.518], [1.16, 3.589, 22.667], [1.412, 7.809, 18.342], [0.831, 4.41, 15.273], [6.412, 6.441, 20.657], [2.911, 7.695, 22.239], [6.338, 5.548, 17.157], [2.911, 2.442, 22.234], [4.627, 3.987, 17.37], [9.912, 2.444, 22.235], [3.014, 5.371, 17.015], [1.082, 9.404, 17.105], [1.157, 8.842, 22.661], [1.162, 5.029, 21.142], [9.876, 6.811, 18.399], [4.687, 10.487, 19.01], [2.914, 1.195, 20.647], [8.2, 0.129, 18.867], [2.947, 6.546, 18.601], [4.658, 3.589, 22.663], [6.543, 6.862, 18.652], [4.748, 9.341, 17.185], [9.915, 3.914, 20.848], [8.155, 1.152, 22.604], [1.076, 5.304, 18.842], [1.168, 6.401, 22.611], [1.161, 10.281, 21.134], [8.171, 5.358, 18.983], [2.916, 6.445, 20.654], [2.91, 9.169, 20.852], [9.911, 6.44, 20.657], [8.164, 6.4, 22.612], [9.892, 3.105, 17.112], [6.407, 1.443, 18.535], [6.41, 1.191, 20.648], [4.663, 8.838, 22.66], [6.413, 7.692, 22.239], [5.94, 2.153, 14.381], [5.103, 4.588, 15.291], [9.912, 7.697, 22.236], [4.625, 5.224, 19.052], [8.206, 7.914, 18.795], [6.41, 2.443, 22.232], [8.164, 5.03, 21.139], [4.662, 6.398, 22.616], [2.965, 10.346, 17.043], [4.623, 2.503, 18.817], [6.232, 0.169, 16.917], [7.8, 4.096, 15.105], [8.194, 9.516, 17.014], [8.496, 8.063, 10.671], [6.805, 0.471, 13.608], [1.042, 1.902, 13.546], [1.211, 9.203, 15.004], [9.753, 5.29, 14.718], [2.972, 2.79, 16.945], [10.38, 0.442, 14.443], [1.233, 2.526, 18.727]]}, "structure_after_r2SCAN": {"cell_angstrom": [10.5, 10.5, 28.0], "elements": "O Si O Si O O O O O O Si O Si O O O O Si O Si O O O Si O O Si O O O O Si Si Si O O Si O Si O O O O O O O Si Si Si O Si O Si Si O Si O O O O Si O Si Si O O O O O O Si O O Hf O O O O O O O Hf O O Hf O O Hf Hf Hf Hf O O O O O Hf O O O O O Hf O Hf Hf Hf O Hf O Hf Hf O O O Hf O Hf Hf O O O O Hf O O O O O O Hf O O Hf O O Hf O O Hf Hf O O O O O Yb O Zr O O Zr O Yb O", "tags": "10001100010110110101101110011001111100011100111000100111100001000000010011211212221112221112221121211221212112211211211221221222211222112112221111111111111", "positions_angstrom": [[1.504, 3.893, 9.594], [8.499, 0.38, 6.556], [6.005, 5.307, 8.148], [9.253, 5.872, 7.091], [6.721, 3.588, 10.216], [8.369, 5.125, 12.458], [2.183, 1.842, 8.337], [8.112, 10.235, 7.999], [0.698, 2.908, 6.416], [6.321, 9.034, 9.596], [9.8, 2.844, 7.264], [9.582, 5.463, 10.297], [1.031, 2.32, 9.382], [5.594, 0.103, 7.53], [2.654, 3.454, 11.879], [8.973, 2.944, 10.733], [1.512, 9.627, 8.005], [6.879, 8.265, 10.939], [10.091, 1.973, 8.6], [9.514, 7.032, 9.905], [4.247, 4.158, 9.761], [7.318, 10.379, 5.544], [6.9, 1.126, 9.708], [2.813, 4.358, 10.502], [7.486, 1.563, 12.153], [7.854, 5.862, 6.259], [1.434, 7.113, 6.242], [10.324, 6.829, 13.866], [2.851, 8.326, 9.972], [1.994, 0.681, 5.976], [9.397, 4.352, 7.63], [0.577, 8.224, 13.469], [1.247, 2.679, 12.24], [6.07, 3.528, 14.172], [10.132, 9.344, 12.828], [6.515, 9.216, 12.199], [5.011, 2.874, 6.341], [5.503, 6.865, 6.041], [4.252, 7.87, 6.049], [6.366, 6.692, 11.251], [1.858, 7.865, 12.499], [0.973, 1.75, 10.888], [9.069, 6.907, 8.355], [4.816, 9.271, 5.333], [0.469, 7.576, 10.283], [2.552, 5.905, 10.883], [6.79, 5.713, 12.482], [2.5, 8.381, 8.397], [2.096, 2.129, 6.732], [8.59, 2.023, 6.534], [1.933, 7.394, 10.957], [5.71, 4.23, 5.76], [5.738, 3.947, 9.024], [9.38, 4.35, 11.389], [6.665, 6.577, 13.85], [7.51, 2.233, 10.694], [0.113, 3.96, 12.371], [1.685, 7.072, 7.861], [0.053, 6.23, 6.123], [9.991, 10.393, 6.25], [1.025, 9.971, 6.475], [5.99, 4.319, 12.706], [6.66, 10.376, 8.712], [6.28, 5.552, 6.547], [3.852, 8.416, 7.516], [5.303, 1.534, 5.459], [3.381, 3.003, 6.307], [5.571, 2.79, 7.886], [1.128, 8.597, 5.647], [8.093, -0.112, 14.664], [5.718, 0.02, 5.907], [2.946, 6.941, 5.556], [0.915, -0.278, 18.68], [5.361, 6.414, 15.301], [6.199, 8.852, 20.524], [9.718, 7.992, 16.716], [3.967, 7.752, 15.447], [6.196, 3.605, 20.526], [6.174, 2.664, 16.787], [7.949, 3.279, 22.336], [7.948, 8.53, 22.337], [4.446, 4.719, 20.819], [7.926, 2.322, 18.498], [9.986, 0.124, 16.546], [9.71, 1.284, 18.238], [9.697, 8.853, 20.521], [0.955, 0.837, 22.284], [7.947, 9.968, 20.811], [1.138, 3.692, 16.918], [2.724, 1.068, 18.222], [7.874, 3.779, 17.043], [9.7, 0.878, 20.33], [4.449, 0.837, 22.283], [2.695, 3.606, 20.526], [6.317, 7.779, 16.519], [9.156, 5.443, 16.457], [4.449, 9.967, 20.812], [4.394, 7.486, 18.23], [0.946, 3.277, 22.344], [1.238, 7.504, 18.048], [0.668, 4.235, 15.058], [6.198, 6.129, 20.334], [2.697, 7.383, 21.916], [6.12, 5.265, 16.859], [2.697, 2.13, 21.911], [4.422, 3.687, 17.065], [9.698, 2.132, 21.912], [2.826, 5.064, 16.734], [0.882, 9.131, 16.896], [0.943, 8.53, 22.338], [0.948, 4.718, 20.818], [9.668, 6.529, 18.121], [4.492, 10.193, 18.706], [2.7, 0.883, 20.324], [7.982, -0.156, 18.564], [2.763, 6.252, 18.302], [4.443, 3.277, 22.34], [6.338, 6.569, 18.351], [4.534, 9.058, 16.91], [9.701, 3.602, 20.525], [7.94, 0.84, 22.281], [0.874, 5.012, 18.544], [0.954, 6.09, 22.288], [0.946, 9.969, 20.811], [7.953, 5.058, 18.68], [2.702, 6.133, 20.332], [2.696, 8.857, 20.529], [9.697, 6.129, 20.334], [7.949, 6.089, 22.289], [9.689, 2.848, 16.821], [6.199, 1.156, 18.22], [6.196, 0.88, 20.325], [4.449, 8.527, 22.337], [6.198, 7.381, 21.916], [5.694, 1.966, 14.055], [4.884, 4.347, 14.992], [9.698, 7.385, 21.913], [4.42, 4.917, 18.744], [7.994, 7.609, 18.497], [6.196, 2.132, 21.909], [7.95, 4.719, 20.816], [4.448, 6.086, 22.293], [2.763, 10.066, 16.792], [4.422, 2.207, 18.502], [6.008, -0.111, 16.605], [7.596, 3.856, 14.824], [7.984, 9.226, 16.73], [8.458, 7.968, 10.675], [6.688, 0.32, 13.436], [1.014, 1.768, 13.508], [1.048, 9.033, 14.846], [9.603, 5.113, 14.474], [2.768, 2.495, 16.654], [10.229, 0.301, 14.277], [1.024, 2.23, 18.428]]}, "run_times": ["melt and quench of 2 cells with the learned potential PET-MAD, 64 runs (155 atoms): 2,494 to 3,785 s each on 4 vCPUs (AMD EPYC, Intel Xeon).", "r²SCAN relaxation in VASP, 128 runs (155 atoms): 905 to 5,719 s each on 16 vCPUs (AMD EPYC, Intel Xeon).", "HSE06 single point in VASP, 4 runs (155 atoms): 1,157 to 1,692 s each on 16 vCPUs (AMD EPYC, Intel Xeon)."]}